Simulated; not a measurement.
{"formula": "Cu2FeOCl2", "space_group": "Cmc2_1", "property": "altermagnetism and spin splitting", "method": {"name": "r²SCAN+U (U = 2.5 eV on Fe)", "program": "dft", "known_error": "Its classing of a given order agreed with a second analysis for all 137 antiferromagnets in our tests, and r²SCAN overstated the largest splitting by 40% in the one metal that we set against photoemission (Yang et al., arXiv:2405.12575)."}, "notes": ["These values belong to the calculated collinear order, which may well not be the real one, and another order would have others.", "The remaining notes are on the crystal's structure and ground state.", "r²SCAN binds monovalent Cu in oxides too weakly against divalent Cu and the metal, by about 0.1 eV for each Cu atom in our test against measurement. So it makes Cu₂O unstable against CuO and Cu, though the real one is stable. r²SCAN binds monovalent Cu in halides too weakly against divalent Cu and the metal, by 0.3 to 0.5 eV for each Cu atom in our tests against measurement. So it makes the real CuCl, CuBr and CuI unstable, and halides with less Cu too stable.", "In our tests on five chlorides and bromides, the gap in r²SCAN with a U was up to 1.5 eV too narrow.", "r²SCAN+U can choose the wrong magnetic order, or give one to a crystal that really has none."], "caution": "Some of these results are doubtful; see the notes after them.", "values": {"is_altermagnet": true, "largest_spin_moment_within_a_sphere_μB": 3.17, "wave_type": "d", "mean_splitting_in_the_top_1_eV_of_filled_states_eV": 0.019, "mean_splitting_in_the_bottom_1_eV_of_empty_states_eV": 0.058, "largest_splitting_in_those_filled_states_eV": 0.134, "is_clearly_below_other_sorts_of_order": false, "best_other_order_less_best_altermagnet_meV_per_magnetic_atom": -0.1}, "structure": {"cell": {"a": 10.763, "b": 6.208, "c": 6.063}, "sites": [["Cu", "8b", 0.1207, 0.1959, 0], ["Fe", "4a", 0, 0.3973, 0.5132], ["O", "4a", 0, 0.3536, 0.8236], ["Cl", "8b", 0.1673, 0.1633, 0.3604]], "relaxed_in": "r²SCAN+U (U = 2.5 eV on Fe)", "starting_structure": "a calculated one from the Alexandria database"}, "ground_state": {"method": "r²SCAN+U", "program": "dft", "energy_above_hull_meV_per_atom": 140, "magnetic_order": "antiferromagnetic"}, "notes_on_the_results": {"notes": ["In the calculated order, spins are opposed in all of the Fe–Fe pairs at 3.29 Å. The real crystal's pattern can be another.", "It is an altermagnet, of d-wave type. No translation or inversion takes one spin's atoms to the other's, but a twofold screw rotation does. So the two spins' bands are split, with a sign that changes across two surfaces through Γ. Of the orders that were searched, the best that isn't an altermagnet lies within 0.5 meV per Fe of it, which is too close to rank. That compares the best order of each sort on the structure and k-points of the search's rougher runs, and so leaves out what each gains by relaxing. An order that alternates from cell to cell is no altermagnet. For each of the 5 distinct ways to double the cell, the one that is most like this order was also run, with no atom moved from this order's own relaxed structure. The lowest of those, which alternates across the (100) planes, lies within 0.5 meV per Fe of it, which is too close to rank. The energy that is given for the best other order counts the lowest of the doubled cells too.", "The splittings leave out spin–orbit coupling, and are between each band and the same band of the other spin at its k-point. A mean splitting is over a mesh of 1,009 k-points that is skewed to keep off the planes where symmetry allows no splitting. The largest splitting found in the top 1 eV of the filled states is 0.13 eV, between −0.99 and −0.86 eV from the valence top, at a point near k = (0.05, 0.52, 0.31). Bands are paired in order of energy, which understates a splitting where they cross. Here k is in the reciprocal axes of the conventional cell."]}, "run_times": {"this_property": ["r²SCAN+U single point with band energies (12 atoms, 200 k-points, bands at 504 k-points, spin-polarised): 2.3 min on 16 vCPUs (Intel Xeon).", "r²SCAN+U single point, 6 runs (spin-polarised): from 19 s to 81 s (both of those: 24 atoms, 96 k-points) on 16 vCPUs, summing to 4.1 min.", "Together these used 1.7 vCPU-hours."]}}